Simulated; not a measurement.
{"property": "hyperfine couplings of a paramagnetic defect, as ESR and ENDOR would see them", "host": "wurtzite AlN", "formula": "AlN", "defect": "Cl on a site of N", "symbol": "Cl_N", "charge": 1, "spin_S": "1/2", "method": "Every coupling is calculated by DFT, and not measured, in the plane-wave PAW program VASP 6.6.1 (a patched build), with the tensors as in Szász, Hornos, Marsman and Gali (Phys. Rev. B 88, 075202). Each is under its method's name: the screened hybrid HSE06; DD-PBE0, an unscreened hybrid with a share of 1/ε∞ = 0.236 of exact exchange (with ε∞ from r²SCAN in our DFT code); the meta-GGA r²SCAN; or the GGA PBEsol. With less exact exchange a trapped carrier tends to spread further. The cell has 160 sites, on r²SCAN's lattice from our DFT code, with the Γ point alone, a cutoff of 400 eV and the PAW files Al_GW, Cl_GW and N. The starting structure and the spin came from an earlier search over sites, shapes and spins, in r²SCAN and HSE06 in our DFT code. HSE06 relaxed it at that spin, aiming at forces under 0.05 eV/Å. Each method was then made self-consistent at that one structure and spin, from HSE06's orbitals. To show the one k-point's error, which is probably smaller in the hybrids, PBEsol was also run on a 2×2×2 Monkhorst–Pack mesh. The contact term includes VASP's perturbative term for the core's polarisation at N, which VASP finds with a GGA's potential in every method. It leaves out the frozen core's polarisation at Al and Cl. The calculation is scalar-relativistic, with no spin–orbit coupling, and so has no g shift and no orbital term. It has no vibrations either. Nuclear spins, moments and abundances are from EasySpin's table, after Stone (IAEA INDC(NDS)-0658 and 0650).", "lab_check": "For nuclei other than transition-metal guests' own, the method passed its check against 73 measured couplings of 45 centres: HSE06's median error in a coupling's size was 7%, with 65 within 30%. DD-PBE0's was 7%, r²SCAN's 10% and PBEsol's 19%. HSE06's median error in 16 measured quadrupole couplings' sizes was 8%, and 58 of 71 centres had the point group of their source's model. Signs weren't checked, and many of the measured values were read from abstracts or from others' tables. Another 8 measured centres have no finished calculation.", "known_error": "In tests in HSE06 on a few centres, the largest coupling of the atom with the most spin changed by up to 7% in a cell twice as large (5 centres, in SiC, AlN, Si₃N₄ and HfO₂), by up to 3% with a higher cutoff and finer grids (9 centres), and by under 1% when relaxed further (10). In the first two of those tests, weaker couplings changed by up to 11% and 6%. All of those were at the Γ point. For five more centres in smaller cells of InGaZnO₄, In₂O₃ and ZnO, three of them at a mean-value point, the higher cutoff and finer grids changed none by over 4%. In narrower gaps the spin reaches further, and the errors are larger: for Se⁺ in Si, in PBEsol, 512 sites on a mesh changed the nearest Si's coupling by about 20%, and a weaker one by over a factor of two. Each PAW file was tested on a few small radicals or free ions, against all-electron X2C in PySCF in the same functional, with the coupling's operator by our own code. Each isotope below has VASP's error in a for the worst test with s-like spin, and for the worst with pure p or d spin, whose a comes from polarisation alone, where there was such a test. Those errors are percentages of the all-electron HSE06 value, and a positive one lies on the side away from zero. With p or d spin, much of r²SCAN's and PBEsol's difference from HSE06 in a is this error in the core's treatment, so b and the atoms' spins compare the functionals more fairly. The field gradients weren't tested in that way. Quadrupole couplings of B, Zn, Ga, Ge and In may be somewhat off. Searching 47 defects again, with three times the random moves, found a state that was over 0.1 eV lower at 5 of their 154 stable charges (3%), all in oxides.", "definitions": "Couplings are for H = S·A·I, with the state's whole spin S, and include the sign of the isotope's magnetic moment. The isotropic part a is the contact term. The axial part b is half of the dipolar principal value of largest size, so an axial tensor has a + 2b along its axis and a − b across it. At g = 2, 28.0 MHz splits a line by 1 mT. Vzz is the electric field gradient's principal value of largest size, and η is |Vxx − Vyy|/|Vzz|. In the methods other than HSE06, b and Vzz are from the principal values whose axes lie nearest to HSE06's. An atom's spin is the net spin, in electrons, of all the space that is nearer to it than to any other atom, so a vacancy's is shared among its neighbours. The parts by angular momentum are those within its PAW sphere, which misses much of a diffuse orbital and can take in some of a neighbour's. Places are in Å from the defect's middle. They and the axes are in the Cartesian frame of the primitive cell below. A small v is a vacancy.", "notes": ["The quadrupole coupling of Al may be somewhat too small, through its PAW file."], "structure_in_HSE06": {"in_words": "One Cl lies on a 4-fold site of N, with 4 Al at 2.28 to 2.46 Å. Of the host's other atoms, these have drawn together: Al–Al from 3.11 to 2.59 Å and Al–Al from 3.11 to 2.60 Å.", "atoms_as_element_x_y_z_spin": ["Cl 0.00 0.00 0.00 0.00", "Al 0.04 2.14 0.76 0.00", "Al 1.88 -1.03 0.76 0.00", "Al 0.04 0.03 -2.42 0.00", "Al -2.00 -1.15 0.85 0.31"]}, "spin_on_all_atoms_by_element": {"HSE06": {"Al": 0.64, "Cl": 0.0, "N": 0.35}, "DD-PBE0": {"Al": 0.64, "Cl": 0.0, "N": 0.35}, "r²SCAN": {"Al": 0.63, "Cl": 0.0, "N": 0.37}, "PBEsol": {"Al": 0.62, "Cl": 0.0, "N": 0.38}, "PBEsol on the mesh": {"Al": 0.64, "Cl": 0.0, "N": 0.36}}, "isotopes": {"³⁵Cl": {"I": "3/2", "γ/2π_MHz/T": 4.177, "Q_barn": -0.0817, "natural_abundance_percent": 75.78, "tests_on_radicals": {"with s-like spin": {"all_electron_a_in_HSE06_MHz": 75.1, "VASP's_error_percent": {"HSE06": 2, "r²SCAN": -10, "PBEsol": 9}}, "with pure p spin": {"all_electron_a_in_HSE06_MHz": -17.0, "VASP's_error_percent": {"HSE06": -28, "r²SCAN": 82, "PBEsol": -97}}, "VASP's_error_in_b_in_HSE06_percent": 0}}, "²⁷Al": {"I": "5/2", "γ/2π_MHz/T": 11.103, "Q_barn": 0.1466, "natural_abundance_percent": 100.0, "tests_on_radicals": {"with s-like spin": {"all_electron_a_in_HSE06_MHz": 640, "VASP's_error_percent": {"HSE06": -1, "r²SCAN": -5, "PBEsol": 0}}, "with pure p spin": {"all_electron_a_in_HSE06_MHz": -118, "VASP's_error_percent": {"HSE06": 4, "r²SCAN": 11, "PBEsol": -4}}, "VASP's_error_in_b_in_HSE06_percent": 0}}, "¹⁴N": {"I": "1", "γ/2π_MHz/T": 3.078, "Q_barn": 0.02044, "natural_abundance_percent": 99.632, "tests_on_radicals": {"with s-like spin": {"all_electron_a_in_HSE06_MHz": 127, "VASP's_error_percent": {"HSE06": 2, "r²SCAN": 13, "PBEsol": 5}}, "with pure p spin": {"all_electron_a_in_HSE06_MHz": 26.2, "VASP's_error_percent": {"HSE06": 6, "r²SCAN": 67, "PBEsol": 22}}, "VASP's_error_in_b_in_HSE06_percent": 3}}}, "about_the_shells": "No symmetry was imposed on the runs. The approximate point group has those of the crystal's operations that keep the nearby atoms within 0.07 Å (0.2 Å in a flexible network, if its bonds match), and the main spins and their couplings within 15%, in HSE06 or on a mesh if one was run. Spins and tensors are averaged over it, since the supercell and its k-point often have less symmetry than the defect. Where they split like nuclei by more than that, the group found is too low. A shell is the nuclei of one element that lie about as far from the defect's middle and whose principal values match within about 5% of the largest, by symmetry or by chance. Its values are their mean, and its place, neighbours and axis are those of one of them. Only the defect's own atoms, those with the most spin and the most strongly coupled are given, and none that lies nearly as close to the defect's image in the next cell. The values are for one frozen structure, whose spin can be gathered on fewer atoms than ESR finds. A real centre that hops or tunnels between like distortions shows their average, and one on another of the host's sites may differ.", "approximate_point_group": "Cs", "shells": [{"nucleus": "³⁵Cl", "count": 1, "role": "the defect's own", "place_Å": "0.00 0.00 0.00", "from_the_nearest_atom_with_the_most_spin_Å": 2.46, "neighbours": "4 Al at 2.28 to 2.46 Å", "spin_on_each_atom": {"HSE06": 0.001, "DD-PBE0": 0.001, "r²SCAN": 0.001, "PBEsol": 0.002, "PBEsol on the mesh": 0.002}, "isotropic_a_MHz": {"HSE06": -0.45, "DD-PBE0": -0.46, "r²SCAN": -0.72, "PBEsol": -0.09, "PBEsol on the mesh": 0.37}, "axial_b_MHz": {"HSE06": 0.16, "DD-PBE0": 0.16, "r²SCAN": 0.14, "PBEsol": 0.18, "PBEsol on the mesh": 0.14}, "principal_values_in_HSE06_MHz": [-0.62, -0.6, -0.13], "axis_of_b_in_HSE06": "0.69 0.40 -0.61", "quadrupole_coupling_eQVzz/h_MHz": {"HSE06": 5.21, "DD-PBE0": 5.21, "r²SCAN": 4.97, "PBEsol": 4.76, "PBEsol on the mesh": 4.83}, "η_in_HSE06": 0.69}, {"nucleus": "²⁷Al", "count": 1, "role": "the one with the most spin in HSE06", "place_Å": "-2.00 -1.15 0.85", "neighbours": "3 N at 1.85 to 1.87 Å, 1 Cl at 2.46 Å and 2 Al at 2.59 to 2.60 Å", "spin_on_each_atom": {"HSE06": 0.313, "DD-PBE0": 0.312, "r²SCAN": 0.308, "PBEsol": 0.259, "PBEsol on the mesh": 0.289}, "spin_in_its_sphere_in_HSE06": {"s": 0.031, "p": 0.082, "d": 0.025}, "isotropic_a_MHz": {"HSE06": 282, "DD-PBE0": 282, "r²SCAN": 285, "PBEsol": 252, "PBEsol on the mesh": 267}, "axial_b_MHz": {"HSE06": 35.0, "DD-PBE0": 34.9, "r²SCAN": 34.1, "PBEsol": 28.5, "PBEsol on the mesh": 32.9}, "principal_values_in_HSE06_MHz": [352, 247, 247], "axis_of_b_in_HSE06": "0.83 0.48 -0.30", "quadrupole_coupling_eQVzz/h_MHz": {"HSE06": 10.8, "DD-PBE0": 10.8, "r²SCAN": 10.4, "PBEsol": 12.7, "PBEsol on the mesh": 10.5}, "η_in_HSE06": 0.32}, {"nucleus": "²⁷Al", "count": 1, "place_Å": "0.05 0.03 3.17", "from_the_nearest_atom_with_the_most_spin_Å": 3.32, "neighbours": "4 N at 1.87 to 1.90 Å", "spin_on_each_atom": {"HSE06": 0.011, "DD-PBE0": 0.011, "r²SCAN": 0.011, "PBEsol": 0.013, "PBEsol on the mesh": 0.011}, "spin_in_its_sphere_in_HSE06": {"s": 0.004, "p": 0.003, "d": 0.001}, "isotropic_a_MHz": {"HSE06": 41.5, "DD-PBE0": 41.7, "r²SCAN": 43.9, "PBEsol": 53.4, "PBEsol on the mesh": 45.0}, "axial_b_MHz": {"HSE06": 1.54, "DD-PBE0": 1.54, "r²SCAN": 1.52, "PBEsol": 1.16, "PBEsol on the mesh": 1.49}, "principal_values_in_HSE06_MHz": [44.6, 40.0, 39.9], "axis_of_b_in_HSE06": "0.85 0.49 0.21", "quadrupole_coupling_eQVzz/h_MHz": {"HSE06": -1.87, "DD-PBE0": -1.87, "r²SCAN": -1.75, "PBEsol": -1.47, "PBEsol on the mesh": -1.72}, "η_in_HSE06": 0.78}, {"nucleus": "²⁷Al", "count": 2, "place_Å": "-3.05 -5.37 3.15", "from_the_nearest_atom_with_the_most_spin_Å": 4.91, "neighbours": "4 N at 1.86 to 1.90 Å", "spin_on_each_atom": {"HSE06": 0.01, "DD-PBE0": 0.01, "r²SCAN": 0.011, "PBEsol": 0.011, "PBEsol on the mesh": 0.011}, "spin_in_its_sphere_in_HSE06": {"s": 0.004, "p": 0.003, "d": 0.001}, "isotropic_a_MHz": {"HSE06": 35.4, "DD-PBE0": 35.6, "r²SCAN": 37.5, "PBEsol": 42.7, "PBEsol on the mesh": 37.6}, "axial_b_MHz": {"HSE06": 1.58, "DD-PBE0": 1.58, "r²SCAN": 1.59, "PBEsol": 1.24, "PBEsol on the mesh": 1.61}, "principal_values_in_HSE06_MHz": [38.5, 33.9, 33.8], "axis_of_b_in_HSE06": "-0.07 0.99 -0.13", "quadrupole_coupling_eQVzz/h_MHz": {"HSE06": 2.51, "DD-PBE0": 2.51, "r²SCAN": 2.44, "PBEsol": 2.27, "PBEsol on the mesh": 2.36}, "η_in_HSE06": 0.82}, {"nucleus": "¹⁴N", "count": 2, "place_Å": "-3.08 0.10 0.01", "from_the_nearest_atom_with_the_most_spin_Å": 1.85, "neighbours": "4 Al at 1.85 to 1.93 Å", "spin_on_each_atom": {"HSE06": 0.057, "DD-PBE0": 0.057, "r²SCAN": 0.057, "PBEsol": 0.051, "PBEsol on the mesh": 0.055}, "spin_in_its_sphere_in_HSE06": {"s": 0.011, "p": 0.028}, "isotropic_a_MHz": {"HSE06": 32.9, "DD-PBE0": 32.9, "r²SCAN": 34.7, "PBEsol": 33.0, "PBEsol on the mesh": 29.2}, "core's_part_of_a_in_HSE06_MHz": -1.62, "axial_b_MHz": {"HSE06": 2.34, "DD-PBE0": 2.35, "r²SCAN": 2.37, "PBEsol": 1.93, "PBEsol on the mesh": 2.18}, "principal_values_in_HSE06_MHz": [37.6, 30.7, 30.4], "axis_of_b_in_HSE06": "0.05 0.83 -0.55", "quadrupole_coupling_eQVzz/h_MHz": {"HSE06": -0.23, "DD-PBE0": -0.23, "r²SCAN": -0.24, "PBEsol": -0.28, "PBEsol on the mesh": -0.21}, "η_in_HSE06": 0.15}, {"nucleus": "¹⁴N", "count": 1, "place_Å": "-4.69 -2.70 0.02", "from_the_nearest_atom_with_the_most_spin_Å": 3.21, "neighbours": "4 Al at 1.85 to 1.90 Å", "spin_on_each_atom": {"HSE06": 0.062, "DD-PBE0": 0.062, "r²SCAN": 0.063, "PBEsol": 0.055, "PBEsol on the mesh": 0.061}, "spin_in_its_sphere_in_HSE06": {"s": 0.01, "p": 0.028}, "isotropic_a_MHz": {"HSE06": 30.8, "DD-PBE0": 30.8, "r²SCAN": 33.0, "PBEsol": 30.6, "PBEsol on the mesh": 26.9}, "core's_part_of_a_in_HSE06_MHz": -1.67, "axial_b_MHz": {"HSE06": 2.33, "DD-PBE0": 2.33, "r²SCAN": 2.43, "PBEsol": 1.91, "PBEsol on the mesh": 2.3}, "principal_values_in_HSE06_MHz": [35.5, 28.6, 28.4], "axis_of_b_in_HSE06": "0.76 0.44 0.48", "quadrupole_coupling_eQVzz/h_MHz": {"HSE06": -0.25, "DD-PBE0": -0.25, "r²SCAN": -0.23, "PBEsol": -0.09, "PBEsol on the mesh": -0.2}, "η_in_HSE06": 0.59}, {"nucleus": "²⁷Al", "count": 1, "place_Å": "-6.19 -3.58 0.66", "from_the_nearest_atom_with_the_most_spin_Å": 4.84, "neighbours": "4 N at 1.85 to 1.92 Å", "spin_on_each_atom": {"HSE06": 0.01, "DD-PBE0": 0.01, "r²SCAN": 0.01, "PBEsol": 0.011, "PBEsol on the mesh": 0.01}, "spin_in_its_sphere_in_HSE06": {"s": 0.002, "p": 0.002, "d": 0.001}, "isotropic_a_MHz": {"PBEsol": 29.8, "PBEsol on the mesh": 20.1}, "axial_b_MHz": {"HSE06": 1.19, "DD-PBE0": 1.19, "r²SCAN": 1.22, "PBEsol": 1.0, "PBEsol on the mesh": 1.22}, "principal_values_in_HSE06_MHz": [24.9, 21.6, 21.1], "axis_of_b_in_HSE06": "-0.49 -0.28 0.83", "quadrupole_coupling_eQVzz/h_MHz": {"HSE06": 3.33, "DD-PBE0": 3.33, "r²SCAN": 3.24, "PBEsol": 3.14, "PBEsol on the mesh": 3.17}, "η_in_HSE06": 0.55}, {"nucleus": "²⁷Al", "count": 2, "place_Å": "-4.58 -0.92 0.68", "from_the_nearest_atom_with_the_most_spin_Å": 2.59, "neighbours": "4 N at 1.90 to 1.93 Å and 1 Al at 2.59 Å", "spin_on_each_atom": {"HSE06": 0.109, "DD-PBE0": 0.109, "r²SCAN": 0.105, "PBEsol": 0.092, "PBEsol on the mesh": 0.105}, "spin_in_its_sphere_in_HSE06": {"s": 0.001, "p": 0.017, "d": 0.015}, "isotropic_a_MHz": {"HSE06": 5.34, "DD-PBE0": 6.05, "r²SCAN": 6.45, "PBEsol": 15.0, "PBEsol on the mesh": 14.5}, "axial_b_MHz": {"HSE06": 9.21, "DD-PBE0": 9.22, "r²SCAN": 9.04, "PBEsol": 7.71, "PBEsol on the mesh": 8.97}, "principal_values_in_HSE06_MHz": [23.8, -3.94, -3.81], "axis_of_b_in_HSE06": "0.86 -0.42 0.30", "quadrupole_coupling_eQVzz/h_MHz": {"HSE06": 2.68, "DD-PBE0": 2.68, "r²SCAN": 2.68, "PBEsol": 2.53, "PBEsol on the mesh": 2.69}, "η_in_HSE06": 0.6}], "agreement_between_methods": {"about": "Each is against HSE06. The overlap is 1 − Σ|s − s′|/Σ(|s| + |s′|) over all atoms, and is 1 where their spins are the same. The counts and the mean are over the shells above that have a principal value of 5 MHz or more in HSE06, and the mean is of the changes' sizes, in the principal value whose axis lies nearest to that of HSE06's largest. DD-PBE0 has nearly HSE06's share of exact exchange in this host, so their agreement is little test.", "DD-PBE0": {"overlap_of_the_atoms'_spins": 1.0, "shells_with_the_same_sign_of_a": "7 of 7", "same_strongest_shell": true, "mean_change_in_the_largest_principal_value_percent": 1}, "r²SCAN": {"overlap_of_the_atoms'_spins": 0.98, "shells_with_the_same_sign_of_a": "7 of 7", "same_strongest_shell": true, "mean_change_in_the_largest_principal_value_percent": 5}, "PBEsol": {"overlap_of_the_atoms'_spins": 0.88, "shells_with_the_same_sign_of_a": "7 of 7", "same_strongest_shell": true, "mean_change_in_the_largest_principal_value_percent": 16}}, "host_crystal": {"space_group": "P6_3mc", "primitive_cell_Å": ["3.1071 0.0000 0.0000", "-1.5536 2.6908 0.0000", "0.0000 0.0000 4.9789"], "supercell_matrix": [[-4, 0, 0], [1, -2, 2], [2, 5, 0]], "nearest_image_Å": 12.4}, "run_times": ["a rough start in PBEsol or PBEsol+U, an HSE06 relaxation, and the couplings in HSE06 and then in the three other methods, and in PBEsol on a mesh, in VASP (160 atoms): 2,113 s on 16 vCPUs (Intel Xeon)."]}